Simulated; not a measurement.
{"formula": "C17H18O4S", "space_group": "P2_1", "property": "orbital make-up of the electronic states", "method": {"name": "r²SCAN+rVV10, with Löwdin's projections of the states", "program": "our DFT code", "known_error": "In our tests on 61 crystals, our DFT code and VASP agreed within 0.05 eV on a centre and 1 point on a share nine times in ten, but another choice of orbitals often changes a share by 10 to 60% of itself, and typically moves a centre by 0.1 eV, or by 0.3 for an early metal's d and 0.7 for a metal's p."}, "notes": ["Our DFT code projects the states on free atoms' orbitals, made orthogonal by Löwdin's method, and our own script averages over energy, so counts and shares are approximate.", "A shell's centre is the mean energy of the middle 80% of its filled states, over all its element's atoms, and its marks are the means around their 10% and 90% points. Its count includes its share of the bonds, so a formally empty shell has one too.", "What a shell has below the lowest energy that is counted, as in the 2s bands of N, O and F, is left out, so its count can be short.", "Energies are from the valence-band top, and states are counted down to −12 eV. A shell may have gaps between its marks, so its centre is a mean and needn't be a level. Weight in a distant band can pull a mark far out, and the centre too.", "The shares of the highest filled and the lowest empty state are means over any states that are degenerate with them. Those within 0.3 eV can differ, since a flatter band nearby can outweigh that state.", "The rest of the states lies in shells that aren't named, such as most elements' outer s, or in no orbital, as between the atoms.", "The remaining notes are on the crystal's structure and ground state.", "In a crystal of molecules, the gap in r²SCAN+rVV10 was typically 35 to 45% narrower than by G₀W₀ in our tests."], "structure": {"cell": {"a": 5.669, "b": 8.191, "c": 15.794, "beta": 92.43}, "sites": [["C", "2a", 0.0257, 0.0173, 0.4155], ["C", "2a", 0.0364, 0.2339, 0.9845], ["C", "2a", 0.057, 0.5, 0.6771], ["C", "2a", 0.1223, 0.3238, 0.6912], ["C", "2a", 0.1124, 0.4695, 0.438], ["C", "2a", 0.1369, 0.4358, 0.5248], ["C", "2a", 0.1294, 0.2407, 0.0671], ["C", "2a", 0.1601, 0.1489, 0.9243], ["C", "2a", 0.2746, 0.413, 0.3817], ["C", "2a", 0.3189, 0.3318, 0.5533], ["C", "2a", 0.3425, 0.2766, 0.6447], ["C", "2a", 0.3437, 0.165, 0.0901], ["C", "2a", 0.3728, 0.0704, 0.9454], ["C", "2a", 0.4647, 0.3182, 0.4115], ["C", "2a", 0.4625, 0.0787, 0.0283], ["C", "2a", 0.4463, 0.1769, 0.1786], ["C", "2a", 0.4823, 0.2753, 0.4964], ["H", "2a", 0.0352, 0.0443, 0.5843], ["H", "2a", 0.0267, 0.7467, 0.3296], ["H", "2a", 0.0402, 0.1463, 0.4324], ["H", "2a", 0.0837, 0.0354, 0.2817], ["H", "2a", 0.0346, 0.3056, 0.115], ["H", "2a", 0.1297, 0.7928, 0.0332], ["H", "2a", 0.2039, 0.967, 0.4237], ["H", "2a", 0.2115, 0.5762, 0.692], ["H", "2a", 0.2532, 0.444, 0.3151], ["H", "2a", 0.3615, 0.1432, 0.6459], ["H", "2a", 0.3349, 0.2505, 0.2183], ["H", "2a", 0.3784, 0.7328, 0.8205], ["H", "2a", 0.3722, 0.5178, 0.9545], ["H", "2a", 0.376, 0.6963, 0.4803], ["H", "2a", 0.4056, 0.7827, 0.2667], ["H", "2a", 0.4664, 0.0057, 0.8974], ["H", "2a", 0.4046, 0.7758, 0.6316], ["H", "2a", 0.467, 0.0564, 0.2077], ["O", "2a", 0.1321, -0.0039, 0.7783], ["O", "2a", 0.171, 0.2958, 0.7828], ["O", "2a", 0.2049, 0.6657, 0.1822], ["O", "2a", 0.4514, 0.8477, 0.3161], ["S", "2a", 0.0475, 0.1398, 0.8198]], "relaxed_in": "r²SCAN+rVV10", "starting_structure": "a measured one from the Crystallography Open Database"}, "values": {"filled_shells": {"C 2p": {"electrons_per_atom": 2.9, "centre_eV": -4.35, "lower_mark_eV": -8.9, "upper_mark_eV": -0.8}, "H 1s": {"electrons_per_atom": 0.7, "centre_eV": -5.08, "lower_mark_eV": -9.5, "upper_mark_eV": -2.2}, "O 2p": {"electrons_per_atom": 4.7, "centre_eV": -3.86, "lower_mark_eV": -7.9, "upper_mark_eV": -1.3}, "S 3p": {"electrons_per_atom": 1.4, "centre_eV": -7.16, "lower_mark_eV": -9.6, "upper_mark_eV": -4.1}}, "shares_within_0.3_eV_of_the_valence_band_top_percent": {"C 2p": 87, "O 2p": 6, "H 1s": 6, "the rest": 1}, "shares_within_0.3_eV_of_the_conduction_band_bottom_percent": {"C 2p": 79, "S 3p": 5, "O 2p": 4, "H 1s": 4, "the rest": 9}, "shares_of_the_highest_filled_state_percent": {"C 2p": 92, "H 1s": 7, "O 2p": 1, "the rest": 1}, "shares_of_the_lowest_empty_state_percent": {"C 2p": 80, "S 3p": 5, "H 1s": 4, "O 2p": 4, "the rest": 8}}, "ground_state": {"method": "r²SCAN+rVV10", "program": "our DFT code", "energy_above_hull_meV_per_atom": 180, "magnetic_order": "none"}, "notes_on_the_results": {"notes": ["The remaining notes are on the crystal's structure and ground state.", "Its volume ends 7% smaller than in the measured structure from which it began. The calculation leaves out thermal and zero-point expansion."]}, "run_times": {"this_property": ["Our DFT code, r²SCAN+rVV10 single point with density of states (80 atoms, 45 k-points, 280-point k-mesh for the density of states): 6.8 min on 16 vCPUs (Intel Xeon)."]}}